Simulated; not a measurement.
{"formula": "AlIrO4", "space_group": "Cmmm", "property": "relaxed structure and formation energy", "method": {"name": "r²SCAN", "program": "Our DFT code, and our DFT code for spin–orbit coupling, in r²SCAN's locally collinear form", "known_error": "On oxides and halides in our tests, it missed measured formation enthalpies by 0.07 eV per atom and volumes by 1% on average. Its competing phases and elements may have used any of our builds. Put on one zero, their energies agreed within 0.13 meV per atom in nine of ten, but about one magnetic run in fifty ended in another state."}, "notes": ["A learned potential took the relaxation's first steps, and DFT finished it. No distortion of lower symmetry was looked for, except any that an order of spins or orbitals brings, so the crystal may be unstable against one.", "The values with spin–orbit coupling rest on a further run, with no atom moved and the spins started along c. All the others leave it out. In our tests on six compounds, our DFT code and VASP differed by 0.01 eV per atom on average in the coupling's effect on the formation energy.", "The hull is built from a list of measured and predicted phases of these elements, in the same method. Most of those were relaxed by a learned potential and then loosely by DFT, which in a few left the potential's cell as it was.", "In our tests the cohesive energies of 22 transition metals missed by 0.4 eV per atom on average, and a compound carries its elements' errors in proportion.", "A label such as O1 counts that element's sites, in the structure's order.", "The formation energy is relative to fcc Al, fcc Ir and O₂ molecules.", "Its two gaps alone don't show whether spin–orbit coupling has inverted the bands.", "Without a U, r²SCAN can turn an insulating oxide or halide with moments into a metal.", "The magnetic orders were compared without spin–orbit coupling, which is strong on Ir, and can change which is lowest.", "r²SCAN can give a metal moments that are too large, or that the real one lacks, and can choose the wrong order."], "caution": "Some of these results are doubtful; see the notes after them.", "structure": {"cell": {"a": 6.226, "b": 6.291, "c": 3.018}, "sites": [["Al", "2a", 0, 0, 0], ["Ir", "2c", 0.5, 0, 0.5], ["O", "4h", 0.1907, 0, 0.5], ["O", "4i", 0, 0.3019, 0]], "relaxed_in": "r²SCAN", "before_relaxation": {"source": "a calculated one, made by putting other elements into a structure from the Materials Project or the Crystallography Open Database and relaxing it with the learned potential PET-OMat", "space_group": "Cmmm", "cell": {"a": 6.305, "b": 6.389, "c": 3.031}, "sites": [["Al", "2a", 0, 0, 0], ["Ir", "2c", 0.5, 0, 0.5], ["O", "4h", 0.1893, 0, 0.5], ["O", "4i", 0, 0.302, 0]]}}, "values": {"formation_energy_eV_per_atom": -1.838, "energy_above_hull_meV_per_atom": 41, "cohesive_energy_eV_per_atom": 5.52, "band_gap_eV": 0.0, "states_at_fermi_level_per_eV_per_atom": 0.03, "unenhanced_sommerfeld_coefficient_mJ_per_K2_per_mol_of_atoms": 0.08, "density_g_per_cm3": 7.96, "volume_Å3_per_atom": 9.85, "magnetic_order": "antiferromagnetic", "kind_of_order_is_decided_in_this_method": true, "net_moment_μB_per_formula_unit": 0.0, "formation_energy_with_spin_orbit_eV_per_atom": -1.862, "band_gap_with_spin_orbit_eV": 0.23, "dimensions_of_bonding": 3, "is_polar": false, "nearest_neighbours_Å": {"Al–O": 1.9, "Ir–O": 1.93}, "neighbours": {"Al": "6 O (2 at 1.90 and 4 at 1.92 Å) [AlO₆ octahedron, angles 76 to 104°]", "Ir": "6 O (2 at 1.93 and 4 at 1.96 Å) [IrO₆ octahedron, angles 79 to 101°]", "O1": "2 Al at 1.92 Å and 1 Ir at 1.93 Å", "O2": "1 Al at 1.90 Å and 2 Ir at 1.96 Å"}, "shortest_distances_of_other_pairs_Å": {"Al–Al": 3.02, "Ir–Ir": 3.02, "Al–Ir": 3.46}, "lowest_mixture_of_other_formulas": [{"formula": "IrO2", "space_group": "P4_2/mnm", "share_of_atoms": 0.5, "formation_energy_eV_per_atom": -0.949, "structure_is_from": "the Materials Project"}, {"formula": "Al2O3", "space_group": "R-3c", "share_of_atoms": 0.417, "formation_energy_eV_per_atom": -3.308, "structure_is_from": "the Materials Project"}, {"formula": "O2", "space_group": "C2/m", "share_of_atoms": 0.083, "formation_energy_eV_per_atom": -0.028, "structure_is_from": "the Materials Project"}], "energy_above_that_mixture_meV_per_atom": 18}, "notes_on_the_results": {"notes": ["The states at the Fermi level are averaged over about 0.1 eV. Its bands overlap so little that this average may be what gives it most of them, so they and the Sommerfeld coefficient are only rough.", "Through its 6 O, Al shares edges with 2 Al, and corners with 8 Ir. Through its 6 O, Ir shares edges with 2 Ir, and corners with 8 Al.", "The crystal lies 41 meV per atom above another structure of this formula, one from Alexandria in space group I4_1md. That structure has a formation energy of −1.879 eV per atom and 9.7 Å³ per atom, and is listed with 12 atoms in its primitive cell. On its own mesh of k-points, that structure's gap is zero in r²SCAN (a full calculation may find another magnetic order, and a gap that differs by about 1 eV).", "It has no gap, as the valence and conduction bands overlap, by at least 0.04 eV.", "By the formula's charges, its Ir has four 5d electrons, and in an octahedron spin–orbit coupling usually leaves such an ion with no moment (J = 0). So the real crystal may well have no moments on Ir, and no order of them. In our tests K₂OsBr₆ and Ba₂YIrO₆ kept their moments even with the coupling, though both are really non-magnetic (Warzanowski et al., doi:10.1103/PhysRevB.108.125120, 2023; and Hammerath et al., arXiv:1707.06027, 2017).", "The run with the coupling has a gap of 0.23 eV, and the ground state has none without it, where one under 0.05 eV counts as none.", "With spin–orbit coupling, Ir's spin density can point many ways within each atom, and r²SCAN has no unique form for that. The run with it takes the locally collinear form, which follows the spin's direction at each point. The gap and Ir's spin can depend strongly on that choice, and on the code. The projected form, which is our DFT code's default and takes only the spin along one axis, tends to give narrower gaps, and the multicollinear form wider ones. None is known to be the most accurate. We haven't tested this form's energies or densities of states against another code."]}, "run_times": {"relaxation_and_ground_state": ["The learned potential PET-MAD, first guess at the structure, which DFT may not use (6 atoms): 12 s on 4 vCPUs (Intel Xeon).", "Our DFT code, r²SCAN single point, 13 runs: from 3 s (6 atoms, 448 k-points, light settings) to 30 s (24 atoms, 128 k-points, spin-polarised, light settings) on 4 vCPUs, summing to 2.6 min.", "Our DFT code, r²SCAN relaxation (6 atoms, 700 k-points, spin-polarised, 6 steps): 7 s on 16 vCPUs (AMD EPYC).", "Our DFT code, r²SCAN relaxation (12 atoms, 288 k-points, spin-polarised, 6 steps): 23 s on 4 vCPUs (Intel Xeon 6975P-C).", "Our DFT code, r²SCAN single point with band energies, 2 runs (12 atoms, 720 k-points, spin-polarised): 17 s (bands at 26 k-points) and 58 s (bands at 311 k-points) on 4 vCPUs (Intel Xeon).", "Our DFT code, r²SCAN single point with band energies (12 atoms, 720 k-points, bands at 996 k-points, spin-polarised): 4 s on one H100 GPU.", "Our DFT code, r²SCAN single point with band energies (12 atoms, 720 k-points, bands at 15 k-points, spin-polarised): 8 s on 16 vCPUs (Intel Xeon 6975P-C).", "Our DFT code, r²SCAN single point with band energies (12 atoms, 245 k-points, bands at 12 k-points, with the density of states on a finer mesh, spin-polarised): 28 s on 4 vCPUs (Intel Xeon).", "Our DFT code, r²SCAN+SOC single point with band energies (12 atoms, 245 k-points, bands at 12 k-points, with a search for the band edges over many further k-points, with the density of states on a finer mesh): 8.5 min on 4 vCPUs (Intel Xeon).", "Together these used 57 vCPU-minutes and 4 s of an H100."]}}